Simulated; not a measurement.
{"formula": "Sr3B2S6", "space_group": "C2/c", "property": "point defect", "of": {"defect": "Li on Sr's site", "site": ["Sr", "4e", 0, 0.0192, 0.25]}, "method": {"name": "DD-RSH-CAM supercell at one k-point, with the atoms held where r²SCAN left them after a search in PBEsol, and corrected for its size", "program": "VASP 6.6.1, with our DFT code for the band gap and the permittivities, and pydefect 0.10.1 for the correction", "known_error": "Four deep acceptors' levels were 0.4 to 1.2 eV deeper than measured."}, "notes": ["Charges from +1 to −1 were calculated, in a supercell of 66 atoms whose images lie 10.2 Å apart. There, at one mean-value k-point, away from Γ, VASP relaxed eleven defect structures with PBEsol, and then, with r²SCAN, the best at each charge that the defect held. A relaxation stops, often at its first step in the second functional, once it is predicted to gain under 4 meV more in the first or 8 meV in the second, and that gain is counted. One that runs out of steps may have up to 50 meV left. The size correction (after Kumagai and Oba) uses a static permittivity of 8.8 to 9.2 by axis. Of two sites it is on the one that is lowest at a charge of −1, by 0.07 eV in PBEsol. Its other charges were started only there, and on another site its levels may differ.", "VASP then ran DD-RSH-CAM on four of the defect's structures and on the perfect cell, with the atoms held. Those are the states that were stable in r²SCAN or might become so, and the hybrid hasn't tested any other charge. The valence-band top is the perfect cell's highest level, moved by r²SCAN's step from its k-point to the true top, and the gap of 4.2 eV is DD-RSH-CAM's by our DFT code. DD-RSH-CAM's share of exact exchange falls from 100% at short range to 24% at long range, which is the inverse of the crystal's electronic permittivity, and is half way between at 0.4 Å.", "This Li has no valence electron left to give once the defect's charge is −1, so at +1 the further holes are on the host's atoms. Only the nearest neighbours are listed, so longer bonds may be left out.", "The remaining notes are on the crystal's structure and ground state.", "The gap in r²SCAN is typically 20 to 30% too narrow, by our tests."], "caution": "Some of these results are doubtful; see the notes after them.", "structure": {"cell": {"a": 10.241, "b": 6.646, "c": 15.512, "beta": 102.3}, "sites": [["Sr", "4e", 0, 0.0192, 0.25], ["Sr", "8f", 0.1628, 0.4862, 0.5868], ["B", "8f", 0.1386, 0.3967, 0.8649], ["S", "8f", 0.0744, 0.2027, 0.9294], ["S", "8f", 0.111, 0.3416, 0.3923], ["S", "8f", 0.2218, 0.3069, 0.7801]], "relaxed_in": "r²SCAN", "starting_structure": "a measured one from the Crystallography Open Database"}, "values": {"host_band_gap_eV": 4.23, "stable_charges": [1, -1], "transition_levels": [{"charges": "+1/-1", "above_valence_band_eV": 1.11, "below_conduction_band_eV": 3.12}]}, "ground_state": {"method": "r²SCAN", "program": "our DFT code", "energy_above_hull_meV_per_atom": 0, "magnetic_order": "none"}, "notes_on_the_results": {"notes": ["As the Fermi level rises through the gap, the defect's charge goes from +1 to −1. (+1/−1) lies 1.11 eV above the valence-band top and 3.12 eV below the conduction-band bottom. It takes more than one electron at once (negative U), and there the charge 0 lies 0.19 eV higher.", "Counting from the valence-band top, the study from r²SCAN's energies, in HSE06's gap of 3.3 eV, has (+1/0) unsettled at 0.15 eV; (0/−1) at 0.83 eV. That puts (0/−1) 2.47 eV below HSE06's conduction-band bottom. That study's energy at a charge of 0 isn't plain r²SCAN's, whose self-interaction tends to spread a carrier. The trapped hole's energy is taken from its orbital, as calculated in the same structure without that carrier.", "At a charge of −1, it has 3 S at 2.49 to 2.52 Å and 2 B at 3.27 to 3.41 Å, where Sr had 8 S at 3.10 to 3.20 Å and 2 B at 3.43 Å (of which 5 S are now 3.33 to 4.42 Å away), and lies 1.2 Å off the site. At a charge of +1, it has 4 S at 2.57 to 2.96 Å and 2 B at 2.90 to 3.61 Å, where Sr had 8 S at 3.10 to 3.20 Å and 2 B at 3.43 Å (of which 4 S are now 3.37 to 3.91 Å away), and lies 0.6 Å off the site, and one S atom has moved 1.5 Å away from the defect's site, and two S have formed a bond of 2.14 Å.", "With self-interaction taken out, the study in r²SCAN traps a hole 0.83 eV from the valence-band top, at a charge of 0. Methods can differ by half an eV or more on such a carrier, even on one structure."]}, "run_times": {"this_property": ["Our DFT code, r²SCAN DFPT permittivity and Born charges with their ground state (22 atoms, 32 k-points, further k-points of its own for the field's response): 33 s on 16 vCPUs (AMD EPYC).", "Our DFT code, RPA@r²SCAN dielectric matrix at one q-point with its ground state (22 atoms, 3 k-points, 2,151 empty bands, 100 eV screening cutoff): 1.9 min on 16 vCPUs (AMD EPYC).", "Our DFT code, DD-RSH-CAM single point (22 atoms, 30 k-points): 1.9 min on 32 vCPUs (AMD EPYC).", "Our DFT code, DD-RSH-CAM's screened stand-in single point with band energies (22 atoms, 30 k-points, bands at 4 k-points): 3.0 min on 32 vCPUs (AMD EPYC).", "Our DFT code, r²SCAN single point (22 atoms, 24 k-points): 12 s on 4 vCPUs (AMD EPYC).", "Our DFT code, HSE06 single point with band energies (22 atoms, 30 k-points, bands at 4 k-points): 2.3 min on 32 vCPUs (AMD EPYC).", "Our DFT code, r²SCAN single point with band energies (22 atoms, 36 k-points, bands at 4 k-points): 18 s on 4 vCPUs (AMD EPYC).", "Our DFT code, r²SCAN DFPT Γ-point phonons, permittivity and Born charges with their ground state (22 atoms, 32 k-points, further k-points of its own for the field's response): 81 s on 16 vCPUs (AMD EPYC).", "pydefect, finite-size charge corrections, 25 runs: 2 to 5 s each on 4 vCPUs (AMD EPYC), summing to 72 s.", "Its runs, timed or not, include those on the perfect crystal, and the semilocal search for the defect's structures."]}}